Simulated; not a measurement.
{"material": "amorphous SiO₂/largely crystalline HfO₂ with an oxide layer of 75% W and 25% Na", "family": "dipole layers between amorphous silica and largely crystalline hafnia", "design": {"dopant": "W", "codopant": "Na", "share": 25}, "added_cations_1e14_per_cm2": {"Na": 1.81, "W": 5.44}, "method": "Learned potentials made this structure. NEP89 quenched the two films, and PET-MAD relaxed them, and then, with every mass set to 25 u, melted the middle of the stack at 5000 K, held it at 3200 K for 4.5 ps, cooled it to 1400 K in 9 ps and then to 100 K, and relaxed it. r²SCAN at 500 eV (PAW, Γ point, dipole correction) then relaxed it for up to 12 steps, towards 0.12 eV/Å. Atoms tagged 0 stayed where the potentials put them, and those tagged 2 moved as one body. The undoped stacks' and crystalline oxides' values were calculated beforehand in the DFT code, with the same PAW files. A threshold shift is the vacuum step of a blank, which is the same stack with a layer of HfO₂, less this stack's.", "check_against_measurements": "This method missed its check: for six elements, differences between mean shifts were 0.32 V off, where 0.25 was allowed and predicting no change gives 0.44. That supports a large change's direction, and not its size. The other quantities are unchecked. No measured shift was compared for Na. No measured shift was compared for W.", "limits": "There is no silicon channel, gate metal or fixed charge, and the layer was put at the interface by hand. The potentials have no explicit long-range electrostatics. PET-MAD's energies favour large dipoles more than r²SCAN's do, so it probably exaggerates differences between layers. The slab's free faces can set its gap. The melt's height is fixed by an assumed volume for each oxide, which the added thickness mostly repeats.", "note": "This is one small glass. Its step scatters from glass to glass by 0.6 to 1.2 V, depending on the layer, so only the mean of many is a prediction. A state's shares are as the DFT code divides it among the atoms, and another division would give other shares.", "zero_of_the_shifts": "The blank only adds HfO₂ to HfO₂, which should shift nothing, yet its vacuum step lies 0.26 ± 0.05 V from that of the stack with no layer, for an unknown cause. So the zero of these shifts is unsure by about that much, and those from the blank were mostly more negative than the measured ones.", "threshold_shift_of_all_cells_V": {"mean": -0.614, "standard_error": 0.08, "cells": 126, "mean_from_the_stack_with_no_layer": -0.355}, "r2SCAN": {"vacuum_step_hafnia_less_silica_eV": 0.536, "slab_gap_eV": 1.899, "highest_filled_state_shares": {"Si": 0.0, "O": 0.95, "Hf": 0.05, "Na": 0.0, "W": 0.0}, "lowest_empty_state_shares": {"Si": 0.02, "O": 0.41, "Hf": 0.02, "Na": 0.0, "W": 0.55}, "threshold_shift_V": -1.929, "largest_force_left_eV_per_angstrom": 1.354, "dopants": {"Na": {"effective_coordination_number": 4.04, "oxygen_bond_angstrom": 2.355, "share_of_its_oxygens_on_Si": 0.0, "share_of_its_oxygens_on_Hf": 0.57}, "W": {"effective_coordination_number": 4.23, "oxygen_bond_angstrom": 1.822, "share_of_its_oxygens_on_Si": 0.15, "share_of_its_oxygens_on_Hf": 0.56}}, "Si_O_Si_bridges": 46, "oxygens_on_one_Si": 4, "O_O_bonds": 0}, "structure_from_the_learned_potentials": {"cell_angstrom": [10.5, 10.5, 30.0], "elements": "Si O O O O O O O O O Si Si O Si O O O O O Si O O Si Si Si O O Si O O O O O Si Si Si Si O O O Si O Si O O Si O Si O O O O O O O Si Si O O Si O Si Si O O Si O O O O O Si Hf Hf O Hf Hf O O O Hf O Hf O O O O O O O O O O O Hf Hf O O O O O O O O O O O Hf O O O Hf O Hf Hf O Hf O O Hf O Hf Hf O O Hf O O Hf O O Hf Hf O Hf O O O Hf O Hf O O Hf Na O W O O O O O O O Na O O O W O W O O W W O O O W O O", "tags": "010010000000111110100001100110100011110101010110101010110010011000011110111212122212222222211122112221121221121212111212122211122111212111121221111111111111111111111111111", "positions_angstrom": [[1.001, 0.464, 6.186], [0.623, 9.174, 10.059], [0.733, 9.462, 5.56], [10.414, 1.648, 5.845], [2.627, 8.677, 11.707], [9.079, 9.995, 8.524], [3.467, 5.588, 7.399], [7.79, 6.24, 5.198], [2.524, 7.428, 5.573], [0.857, 7.606, 7.511], [3.625, 1.691, 6.65], [9.263, 5.832, 5.781], [5.077, 7.069, 15.724], [4.066, 9.386, 11.481], [4.034, 0.29, 12.301], [6.991, 4.191, 11.989], [7.306, 6.713, 11.543], [1.061, 4.887, 7.748], [5.196, 2.596, 12.855], [0.24, 6.236, 8.141], [2.949, 3.075, 7.137], [9.174, 3.035, 7.878], [0.988, 7.881, 5.909], [7.898, 5.259, 11.211], [2.972, 4.242, 11.18], [4.939, 6.402, 5.25], [7.831, 2.153, 5.82], [9.807, 2.377, 10.551], [0.215, 6.313, 9.757], [4.55, 7.909, 7.331], [4.938, 1.709, 10.267], [6.599, 3.22, 7.878], [0.977, 0.293, 7.792], [2.572, 4.368, 8.011], [5.56, 4.183, 12.723], [0.075, 10.337, 9.047], [0.253, 5.139, 10.878], [7.367, 9.012, 10.355], [10.41, 6.859, 5.189], [5.275, 8.406, 11.942], [3.802, 6.824, 6.366], [8.247, 2.362, 10.091], [9.294, 2.764, 6.254], [7.881, 4.834, 9.627], [5.089, 1.95, 5.982], [6.38, 7.839, 10.891], [2.97, 4.252, 9.566], [7.906, 3.385, 8.855], [0.122, 3.698, 10.142], [3.947, 0.714, 7.884], [0.662, 10.334, 12.52], [9.305, 6.053, 7.405], [0.091, 1.113, 10.019], [6.349, 5.993, 7.36], [4.346, 4.849, 11.835], [4.278, 1.795, 11.769], [7.565, 9.588, 8.854], [6.233, 4.165, 5.424], [1.669, 5.098, 11.678], [6.339, 5.727, 5.754], [6.504, 0.295, 8.628], [4.957, 0.518, 9.133], [1.054, 9.02, 11.61], [2.498, 0.951, 5.739], [7.126, 8.416, 7.835], [6.422, 2.822, 6.291], [9.533, 4.225, 5.529], [9.424, 5.269, 11.791], [5.619, 7.155, 9.637], [2.905, 2.677, 11.65], [4.351, 9.72, 9.917], [5.906, 7.376, 8.066], [8.503, 2.33, 20.765], [5.596, 1.97, 17.277], [1.889, 9.482, 18.902], [8.798, 6.956, 24.383], [5.349, 3.246, 20.598], [1.795, 8.21, 22.798], [6.947, 9.378, 21.252], [1.798, 0.235, 22.993], [3.547, 9.622, 23.282], [5.297, 8.21, 22.8], [5.852, 8.741, 17.067], [0.05, 5.806, 24.806], [3.547, 2.999, 24.753], [8.798, 5.483, 22.997], [0.047, 8.246, 24.755], [5.296, 2.959, 22.797], [7.043, 2.998, 24.752], [7.047, 8.248, 24.758], [3.549, 0.559, 24.807], [3.898, 9.292, 17.01], [6.147, 9.024, 18.921], [9.65, 5.598, 17.666], [3.548, 4.371, 23.282], [0.047, 9.62, 23.285], [9.582, 9.626, 14.571], [7.719, 2.386, 16.697], [0.048, 2.997, 24.751], [7.046, 0.558, 24.811], [1.798, 2.96, 22.797], [3.632, 9.591, 21.144], [9.591, 8.826, 18.702], [3.548, 5.808, 24.809], [1.629, 4.172, 19.232], [8.796, 8.21, 22.8], [5.299, 0.234, 22.993], [8.719, 8.807, 20.625], [4.673, 4.717, 19.139], [5.296, 5.485, 22.994], [8.726, 0.353, 20.026], [7.047, 9.621, 23.286], [8.394, 7.032, 14.128], [1.799, 6.955, 24.38], [5.361, 10.413, 20.38], [3.822, 1.807, 20.686], [8.614, 7.306, 17.863], [8.796, 0.234, 22.997], [0.36, 7.203, 15.368], [5.298, 1.706, 24.38], [7.172, 3.99, 21.166], [8.797, 1.706, 24.382], [5.297, 6.956, 24.383], [7.046, 5.809, 24.807], [1.872, 1.462, 18.675], [2.073, 8.406, 20.607], [4.705, 0.671, 18.563], [0.048, 0.558, 24.807], [1.798, 1.707, 24.38], [3.621, 1.784, 16.592], [10.371, 4.157, 21.235], [2.001, 2.663, 20.651], [7.046, 4.371, 23.282], [6.729, 6.636, 17.431], [0.048, 4.371, 23.281], [6.269, 2.826, 18.824], [2.772, 5.922, 17.67], [8.926, 1.46, 14.594], [10.24, 5.317, 19.73], [1.8, 5.485, 22.99], [8.437, 0.253, 16.207], [3.543, 8.249, 24.752], [8.796, 2.96, 22.798], [0.118, 0.226, 19.177], [2.03, 3.519, 16.998], [8.701, 6.79, 19.881], [6.039, 5.553, 15.905], [5.182, 4.207, 16.605], [1.176, 6.622, 20.035], [7.838, 4.884, 15.956], [6.385, 0.22, 16.459], [3.364, 4.305, 21.146], [9.746, 0.763, 17.475], [9.864, 2.29, 12.19], [2.228, 7.823, 16.599], [3.62, 7.119, 20.071], [0.217, 7.832, 12.415], [10.331, 3.355, 16.272], [8.886, 3.765, 17.082], [0.181, 1.705, 20.622], [9.881, 7.872, 14.103], [5.768, 4.979, 14.116], [9.079, 3.46, 18.921], [3.112, 5.54, 19.354], [2.866, 0.321, 17.487], [0.176, 9.336, 21.082], [8.27, 0.025, 12.285], [1.652, 10.432, 16.318], [9.577, 0.714, 13.104], [7.963, 8.754, 16.525], [6.578, 1.489, 20.91]]}, "structure_after_r2SCAN": {"cell_angstrom": [10.5, 10.5, 30.0], "elements": "Si O O O O O O O O O Si Si O Si O O O O O Si O O Si Si Si O O Si O O O O O Si Si Si Si O O O Si O Si O O Si O Si O O O O O O O Si Si O O Si O Si Si O O Si O O O O O Si Hf Hf O Hf Hf O O O Hf O Hf O O O O O O O O O O O Hf Hf O O O O O O O O O O O Hf O O O Hf O Hf Hf O Hf O O Hf O Hf Hf O O Hf O O Hf O O Hf Hf O Hf O O O Hf O Hf O O Hf Na O W O O O O O O O Na O O O W O W O O W W O O O W O O", "tags": "010010000000111110100001100110100011110101010110101010110010011000011110111212122212222222211122112221121221121212111212122211122111212111121221111111111111111111111111111", "positions_angstrom": [[1.001, 0.464, 6.186], [0.638, 9.136, 9.988], [0.733, 9.462, 5.56], [10.414, 1.648, 5.845], [2.586, 8.629, 11.644], [9.079, 9.995, 8.524], [3.467, 5.588, 7.399], [7.79, 6.24, 5.198], [2.524, 7.428, 5.573], [0.857, 7.606, 7.511], [3.625, 1.691, 6.65], [9.263, 5.832, 5.781], [5.036, 6.867, 15.847], [4.023, 9.341, 11.45], [3.954, 0.247, 12.256], [6.914, 4.197, 12.001], [7.32, 6.719, 11.561], [1.061, 4.887, 7.748], [5.162, 2.519, 12.829], [0.24, 6.236, 8.141], [2.949, 3.075, 7.137], [9.174, 3.035, 7.878], [0.988, 7.881, 5.909], [7.852, 5.234, 11.234], [2.94, 4.21, 11.186], [4.939, 6.402, 5.25], [7.831, 2.153, 5.82], [9.749, 2.304, 10.642], [0.176, 6.245, 9.747], [4.55, 7.909, 7.331], [4.903, 1.682, 10.254], [6.599, 3.22, 7.878], [0.977, 0.293, 7.792], [2.572, 4.368, 8.011], [5.503, 4.119, 12.78], [0.074, 10.331, 9.048], [0.212, 5.086, 10.892], [7.368, 9.009, 10.354], [10.41, 6.859, 5.189], [5.251, 8.391, 11.923], [3.802, 6.824, 6.366], [8.216, 2.342, 10.086], [9.294, 2.764, 6.254], [7.854, 4.822, 9.64], [5.089, 1.95, 5.982], [6.384, 7.835, 10.901], [2.961, 4.248, 9.564], [7.906, 3.385, 8.855], [0.093, 3.609, 10.23], [3.947, 0.714, 7.884], [0.514, 10.153, 12.505], [9.305, 6.053, 7.405], [0.051, 1.072, 10.047], [6.349, 5.993, 7.36], [4.296, 4.794, 11.869], [4.23, 1.755, 11.752], [7.565, 9.588, 8.854], [6.233, 4.165, 5.424], [1.638, 5.069, 11.669], [6.339, 5.727, 5.754], [6.504, 0.295, 8.628], [4.95, 0.496, 9.135], [0.998, 8.91, 11.55], [2.498, 0.951, 5.739], [7.126, 8.416, 7.835], [6.422, 2.822, 6.291], [9.533, 4.225, 5.529], [9.38, 5.192, 11.79], [5.644, 7.142, 9.633], [2.858, 2.635, 11.616], [4.35, 9.683, 9.888], [5.906, 7.376, 8.066], [8.411, 2.042, 21.063], [5.509, 1.462, 17.542], [1.7, 9.069, 19.187], [8.588, 6.596, 24.666], [5.223, 3.006, 20.87], [1.585, 7.85, 23.082], [6.685, 9.135, 21.527], [1.588, -0.125, 23.276], [3.337, 9.262, 23.565], [5.087, 7.85, 23.084], [5.777, 8.389, 17.358], [-0.16, 5.446, 25.089], [3.337, 2.639, 25.037], [8.588, 5.123, 23.28], [-0.163, 7.886, 25.038], [5.086, 2.599, 23.08], [6.833, 2.638, 25.036], [6.837, 7.888, 25.041], [3.339, 0.199, 25.09], [3.762, 8.721, 17.443], [6.665, 8.274, 19.106], [9.24, 5.216, 17.992], [3.338, 4.011, 23.565], [-0.163, 9.26, 23.568], [9.435, 9.278, 14.55], [7.573, 1.946, 16.929], [-0.162, 2.637, 25.034], [6.836, 0.198, 25.095], [1.588, 2.6, 23.08], [3.377, 9.252, 21.439], [9.462, 8.482, 19.014], [3.338, 5.448, 25.092], [1.469, 3.741, 19.566], [8.586, 7.85, 23.084], [5.089, -0.126, 23.276], [8.458, 8.501, 20.906], [4.552, 4.507, 19.466], [5.086, 5.125, 23.277], [8.559, 0.058, 20.292], [6.837, 9.261, 23.57], [8.805, 6.479, 14.213], [1.589, 6.595, 24.664], [5.104, 10.276, 20.841], [3.779, 1.403, 20.882], [8.284, 7.072, 18.28], [8.586, -0.126, 23.281], [0.828, 7.128, 15.011], [5.088, 1.346, 24.664], [7.009, 3.713, 21.419], [8.587, 1.346, 24.665], [5.087, 6.596, 24.666], [6.836, 5.449, 25.09], [1.768, 1.0, 18.987], [1.84, 8.015, 20.924], [4.887, -0.072, 18.805], [-0.162, 0.198, 25.091], [1.588, 1.347, 24.663], [3.554, 1.256, 17.03], [10.021, 3.799, 21.484], [1.875, 2.231, 20.904], [6.836, 4.012, 23.565], [6.522, 6.174, 17.606], [-0.162, 4.011, 23.564], [5.946, 2.502, 19.025], [2.552, 5.479, 17.983], [9.03, 1.157, 14.805], [10.013, 4.975, 19.985], [1.59, 5.125, 23.274], [8.359, -0.189, 16.337], [3.333, 7.889, 25.035], [8.586, 2.6, 23.082], [-0.087, -0.16, 19.45], [1.942, 3.067, 17.334], [8.634, 6.472, 20.263], [5.858, 5.243, 16.093], [4.867, 3.943, 16.702], [1.015, 6.185, 20.383], [7.593, 4.43, 16.113], [6.305, -0.255, 16.586], [3.194, 3.893, 21.408], [9.621, 0.254, 17.655], [9.729, 2.102, 12.268], [2.375, 7.185, 16.549], [3.404, 6.786, 20.359], [0.17, 7.66, 12.215], [10.149, 3.046, 16.599], [8.663, 3.424, 17.345], [0.049, 1.358, 20.894], [10.035, 7.618, 14.009], [5.649, 4.803, 14.214], [8.848, 3.024, 19.162], [2.923, 5.18, 19.677], [2.726, -0.246, 17.839], [-0.044, 8.984, 21.37], [8.033, -0.051, 12.496], [1.607, 9.978, 16.578], [9.451, 0.52, 13.218], [7.924, 8.325, 16.67], [6.444, 1.266, 21.181]]}, "run_times": ["melt and quench of 2 cells with the learned potential PET-MAD, 64 runs (171 atoms): 2,325 to 6,696 s each on 4 vCPUs (AMD EPYC, Intel Xeon).", "r²SCAN relaxation, 127 runs (171 atoms): 141 to 1,203 s each on 16 vCPUs (AMD EPYC, Intel Xeon).", "HSE06 single point, 4 runs (171 atoms): 728 to 1,085 s each on 16 vCPUs (AMD EPYC, Intel Xeon)."]}